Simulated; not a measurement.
{"formula": "TlInP2Se6", "space_group": "P-1", "property": "the band gap in LAK, TASK, mTASK or HLE17, semilocal stand-ins for a hybrid", "method": {"name": "a meta-GGA made for gaps, starting from the crystal as relaxed in r²SCAN+rVV10", "program": "VASP 6.6.1", "settings": {"functional": "TASK"}, "run_in": "TASK", "in_general": "Each meta-GGA is self-consistent on the ground state's structure and magnetic order, without spin–orbit coupling. Against measured gaps, our mean signed errors for s–p semiconductors and for insulators over 4.5 eV were: TASK +0.1 and −0.5 eV, mTASK +0.4 and +0.5, LAK −0.2 and −2.4, HLE17 −0.3 and −1.7, and r²SCAN −0.6 and −2.5. All were low for oxides with empty d shells, and TASK averaged −0.7 in oxides and fluorides. VASP gives the levels, and our own scripts find the band edges. Any check in GPAW calls Libxc through a wrapper of our own for LAK and HLE17, and makes some of its PAW files afresh.", "caveats": ["With Tl, Pb or Bi, TASK's gaps lay 0.9 eV over the measured ones on average in our 15 tests, partly for want of spin–orbit coupling."]}, "notes": ["With Tl, Pb or Bi, TASK's gaps lay 0.9 eV over the measured ones on average in our 15 tests, partly for want of spin–orbit coupling."], "structure": {"cell": {"a": 6.47, "b": 7.585, "c": 12.169, "alpha": 100.61, "beta": 93.65, "gamma": 113.3}, "sites": [["Tl", "2i", 0.185, 0.3244, 0.0385], ["In", "2i", 0.293, 0.0689, 0.5919], ["P", "2i", 0.0689, 0.6562, 0.2958], ["P", "2i", 0.1996, 0.9485, 0.2458], ["Se", "2i", 0.0545, 0.2848, 0.5383], ["Se", "2i", 0.0944, 0.9788, 0.7758], ["Se", "2i", 0.2003, 0.5556, 0.8321], ["Se", "2i", 0.3292, 0.9146, 0.0897], ["Se", "2i", 0.3585, 0.5775, 0.3152], ["Se", "2i", 0.4685, 0.1587, 0.3898]], "relaxed_in": "r²SCAN+rVV10", "starting_structure": "a measured one from the Crystallography Open Database"}, "values": {"band_gap_in_TASK_in_eV": 2.3, "excess_of_the_least_direct_gap_over_the_band_gap_in_TASK_in_eV": 0.05}, "notes_on_the_results": {"notes": ["Band gap in TASK, by VASP, on the structure that r²SCAN+rVV10 gave: 2.30 eV, indirect, from a point near k = (0.41, −0.17, 0.34) to a point near k = (−0.48, 0.35, 0.31). At their nearest, the two edges' k-points lie 0.22 Å⁻¹ apart. The least direct gap is 2.35 eV, at a point near k = (−0.45, 0.37, 0.39). Here k is in the reciprocal axes of the conventional cell.", "Band gap in r²SCAN+rVV10 itself, by our DFT code in the ground state: 1.77 eV, indirect, from a point near k = (0.43, −0.39, 0.52) to a point near k = (0, −0.09, 0.4)."]}, "run_times": {"this_calculation": ["VASP, TASK ground state and band-edge search (20 atoms, 18 k-points): 60 min on 16 vCPUs (AMD EPYC)."]}}